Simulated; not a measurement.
{"formula": "NiCu6", "space_group": "R-3m", "property": "orbital make-up of the electronic states", "method": {"name": "r²SCAN, with Löwdin's projections of the states", "program": "our DFT code", "known_error": "In our tests on 61 crystals, our DFT code and VASP agreed within 0.05 eV on a centre and 1 point on a share nine times in ten, but another choice of orbitals often changes a share by 10 to 60% of itself, and typically moves a centre by 0.1 eV, or by 0.3 for an early metal's d and 0.7 for a metal's p."}, "notes": ["Our DFT code projects the states on free atoms' orbitals, made orthogonal by Löwdin's method, and our own script averages over energy, so counts and shares are approximate.", "A shell's centre is the mean energy of the middle 80% of its filled states, over all its element's atoms, and its marks are the means around their 10% and 90% points. Its count includes its share of the bonds, so a formally empty shell has one too.", "Energies are from the Fermi level, and states are counted down to −12 eV. A shell may have gaps between its marks, so its centre is a mean and needn't be a level. Weight in a distant band can pull a mark far out, and the centre too.", "Densities of states are of both spins, and are converged to about 5%, except beside narrow peaks and in dips. Those at the Fermi level are averaged over about 0.1 eV, so beside a steep edge they take in its tail."], "caution": "Some of these results are doubtful; see the notes after them.", "values": {"filled_shells": {"Ni 3d": {"electrons_per_atom": 9.0, "centre_eV": -1.4, "lower_mark_eV": -3.7, "upper_mark_eV": -0.6}, "Cu 3d": {"electrons_per_atom": 9.8, "centre_eV": -2.97, "lower_mark_eV": -4.5, "upper_mark_eV": -1.7}}, "states_at_the_fermi_level_per_eV_per_atom": 0.36, "mean_states_per_eV_per_atom_in_ranges_from_the_fermi_level": {"−1.5 to 0 eV": 1.1, "−0.3 to 0 eV": 0.43, "0 to 0.3 eV": 0.33, "0 to 1.5 eV": 0.3}, "shares_at_the_fermi_level_percent": {"Ni 3d": 29, "Cu 3d": 25, "the rest": 45}, "states_at_the_fermi_level_per_eV_per_atom_of_its_element": {"Ni 3d": 0.73, "Cu 3d": 0.11}}, "structure": {"cell": {"a": 3.998, "c": 17.146}, "sites": [["Ni", "3a", 0, 0, 0], ["Cu", "6c", 0, 0, 0.1424], ["Cu", "6c", 0, 0, 0.2856], ["Cu", "6c", 0, 0, 0.4274]], "relaxed_in": "r²SCAN", "starting_structure": "a calculated one from the Alexandria database"}, "ground_state": {"method": "r²SCAN", "program": "our DFT code", "energy_above_hull_meV_per_atom": 50, "magnetic_order": "none"}, "notes_on_the_results": {"notes": ["Within 1.5 eV of the Fermi level the density of states, per eV and atom and averaged over about 0.1 eV, is highest (2.18) at −0.85 eV. It stays above half of that from −1.38 to −0.68 eV. Within 1.5 eV of the Fermi level it is lowest (0.26) at the upper end of that range.", "The rest of the states lies in shells that aren't named, such as most elements' outer s, or in no orbital, as between the atoms. At the Fermi level it is so large that the named shells are a poor description. Most metals' empty p shells aren't projected on, so their neighbours' counts and shares take in part of that weight."]}, "run_times": {"this_property": ["Our DFT code, r²SCAN single point with density of states (7 atoms, 11×11×11 k-mesh, 19×19×19 k-mesh for the density of states): 22 s on 16 vCPUs (AMD EPYC)."]}}